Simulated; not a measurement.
{"formula": "Pd3Sn", "space_group": "Pm-3m", "property": "formation and cohesive energy", "units": {"formation energy": "eV per atom", "cohesive energy": "eV per atom"}, "notes": ["The measured volume is a single paper's, mostly at room temperature, and other papers' can differ from it by 1 or 2%.", "These energies are for 0 K, without zero-point motion, and without spin–orbit coupling unless their method names it.", "The starting structure is a measured one from the Crystallography Open Database, with 4 atoms in the primitive cell.", "A method without structure_from relaxed the crystal itself. Its time sums all of its runs on this crystal, with any search of magnetic orders. A method with structure_from starts from that ground state, whose runs its time leaves out, and so does one with relaxed_again_from, which then relaxes the crystal by its own method. Runs on elements and free atoms, which many crystals share, are mostly left out too. Machines differ, so like runs' times can differ severalfold. K-points are counted before symmetry."], "notes_on_several_methods": [{"methods": ["r²SCAN", "r²SCAN+D3", "r²SCAN+D4", "r²SCAN, corrected for spin–orbit coupling"], "note": "r²SCAN puts grey tin, the reference for Sn, too far below white tin, so a metal's formation energy can be about 0.1 eV too high for each Sn atom."}], "calculated": {"learned potentials": [{"method": "MACE-MPA-0 (a learned potential that was trained on PBE), at its own relaxed structure and not DFT's", "program": "UPET 0.3.1; MACE 0.3.16; ASE 3.30", "values": {"formation energy": -0.513}, "vCPU_hours": 0.42, "longest_run": "The learned potentials MACE-MPA-0, PET-MAD, PET-OMat and PET-OMATPES, relaxation in each (34 atoms): 41 s on 4 vCPUs (AMD EPYC)", "time_is_shared_with": ["PET-MAD", "PET-OMATPES", "PET-OMat"]}, {"method": "PET-MAD (a learned potential that was trained on r²SCAN), at its own relaxed structure and not DFT's", "program": "UPET 0.3.1; MACE 0.3.16; ASE 3.30", "values": {"formation energy": -0.499}, "vCPU_hours": 0.42, "longest_run": "The learned potentials MACE-MPA-0, PET-MAD, PET-OMat and PET-OMATPES, relaxation in each (34 atoms): 41 s on 4 vCPUs (AMD EPYC)", "time_is_shared_with": ["PET-OMATPES", "PET-OMat", "MACE-MPA-0"]}, {"method": "PET-OMat (a learned potential that was trained on PBE), at its own relaxed structure and not DFT's", "program": "UPET 0.3.1; MACE 0.3.16; ASE 3.30", "values": {"formation energy": -0.517}, "vCPU_hours": 0.42, "longest_run": "The learned potentials MACE-MPA-0, PET-MAD, PET-OMat and PET-OMATPES, relaxation in each (34 atoms): 41 s on 4 vCPUs (AMD EPYC)", "time_is_shared_with": ["PET-MAD", "PET-OMATPES", "MACE-MPA-0"]}, {"method": "PET-OMATPES (a learned potential that was trained on r²SCAN), at its own relaxed structure and not DFT's", "program": "UPET 0.3.1; MACE 0.3.16; ASE 3.30", "values": {"formation energy": -0.49}, "vCPU_hours": 0.42, "longest_run": "The learned potentials MACE-MPA-0, PET-MAD, PET-OMat and PET-OMATPES, relaxation in each (34 atoms): 41 s on 4 vCPUs (AMD EPYC)", "time_is_shared_with": ["PET-MAD", "PET-OMat", "MACE-MPA-0"]}], "the local density approximation": [{"method": "LDA", "program": "our DFT code", "notes": ["Its PAW files were made for PBE, and in tests two programs' LDA formation energies typically differed by 0.01 eV per atom, and by 0.02 in oxides."], "values": {"formation energy": -0.543}, "volume_above_measured_percent": -2.2, "vCPU_hours": 0.057, "longest_run": "Our DFT code, LDA relaxation (4 atoms, 3,456 k-points, 4 steps): 9 s on 4 vCPUs (Intel Xeon)"}], "GGAs": [{"method": "AM05", "program": "VASP 6.6.1", "values": {"formation energy": -0.558}, "volume_above_measured_percent": 0.1}, {"method": "BLYP", "program": "our DFT code", "notes": ["Its formation energy is from fcc Pd (space group Fm-3m, ferromagnetic in BLYP, unlike the real metal) and grey Sn (space group Fd-3m)."], "values": {"formation energy": -0.372}, "volume_above_measured_percent": 12.7, "vCPU_hours": 0.064, "longest_run": "Our DFT code, BLYP relaxation (4 atoms, 3,456 k-points, 2 steps): 10 s on 4 vCPUs (AMD EPYC)"}, {"method": "PBE", "program": "VASP 6.6.1", "notes": ["Its formation energy is from fcc Pd (space group Fm-3m, ferromagnetic in PBE, unlike the real metal) and grey Sn (space group Fd-3m)."], "values": {"formation energy": -0.504}, "volume_above_measured_percent": 5.5}, {"method": "PBE", "program": "our DFT code", "values": {"formation energy": -0.504}, "volume_above_measured_percent": 5.5, "vCPU_hours": 0.061, "longest_run": "Our DFT code, PBE relaxation (4 atoms, 3,456 k-points, 4 steps): 9 s on 4 vCPUs (Intel Xeon)"}, {"method": "PBEsol", "program": "our DFT code", "values": {"formation energy": -0.543}, "volume_above_measured_percent": 0.5, "vCPU_hours": 0.061, "longest_run": "Our DFT code, PBEsol relaxation (4 atoms, 3,456 k-points, 4 steps): 11 s on 4 vCPUs (AMD EPYC)"}, {"method": "PBEsol", "program": "VASP 6.6.1", "values": {"formation energy": -0.544}, "volume_above_measured_percent": 0.5, "notes_on_the_results": {"notes": ["Its formation energy is from fcc Pd (space group Fm-3m, ferromagnetic in PBEsol, unlike the real metal) and white Sn (space group I4_1/amd; PBEsol puts this form 30 meV per atom lower than grey Sn)."]}}, {"method": "revPBE", "program": "our DFT code", "values": {"formation energy": -0.489}, "volume_above_measured_percent": 7.5, "vCPU_hours": 0.064, "longest_run": "Our DFT code, revPBE single point with band energies (4 atoms, 686 k-points, bands at 386 k-points): 10 s on 4 vCPUs (Intel Xeon)", "notes_on_the_results": {"notes": ["Its formation energy is from fcc Pd (space group Fm-3m, ferromagnetic in revPBE, unlike the real metal) and grey Sn (space group Fd-3m)."]}}, {"method": "RPBE", "program": "our DFT code", "notes": ["Its formation energy is from fcc Pd (space group Fm-3m, ferromagnetic in RPBE, unlike the real metal) and grey Sn (space group Fd-3m)."], "values": {"formation energy": -0.482}, "volume_above_measured_percent": 8.4, "vCPU_hours": 0.062, "longest_run": "Our DFT code, RPBE relaxation (4 atoms, 3,456 k-points, 3 steps): 10 s on 4 vCPUs (Intel Xeon)"}], "GGAs with dispersion forces": [{"method": "BEEF-vdW", "program": "VASP 6.6.1", "values": {"formation energy": -0.494}, "volume_above_measured_percent": 8.2, "notes_on_the_results": {"notes": ["Its formation energy is from fcc Pd (space group Fm-3m, ferromagnetic in BEEF-vdW, unlike the real metal) and grey Sn (space group Fd-3m)."]}}, {"method": "optB86b-vdW", "program": "VASP 6.6.1", "values": {"formation energy": -0.518}, "volume_above_measured_percent": 2.9, "notes_on_the_results": {"notes": ["Its formation energy is from fcc Pd (space group Fm-3m, ferromagnetic in optB86b-vdW, unlike the real metal) and white Sn (space group I4_1/amd; optB86b-vdW puts this form 23 meV per atom lower than grey Sn)."]}}, {"method": "optB88-vdW", "program": "VASP 6.6.1", "values": {"formation energy": -0.481}, "volume_above_measured_percent": 5.5, "notes_on_the_results": {"notes": ["Its formation energy is from fcc Pd (space group Fm-3m, ferromagnetic in optB88-vdW, unlike the real metal) and grey Sn (space group Fd-3m)."]}}, {"method": "PBE+D3", "program": "our DFT code", "values": {"formation energy": -0.548}, "volume_above_measured_percent": 1.4, "vCPU_hours": 0.062, "longest_run": "Our DFT code, PBE+D3 single point with band energies (4 atoms, 686 k-points, bands at 386 k-points): 11 s on 4 vCPUs (AMD EPYC)"}, {"method": "rev-vdW-DF2", "program": "VASP 6.6.1", "values": {"formation energy": -0.513}, "volume_above_measured_percent": 3.3, "notes_on_the_results": {"notes": ["Its formation energy is from fcc Pd (space group Fm-3m, ferromagnetic in rev-vdW-DF2, unlike the real metal) and grey Sn (space group Fd-3m)."]}}, {"method": "revPBE+D3", "program": "our DFT code", "values": {"formation energy": -0.569}, "volume_above_measured_percent": -0.5, "vCPU_hours": 0.068, "longest_run": "Our DFT code, revPBE+D3 relaxation (4 atoms, 3,456 k-points, 4 steps): 11 s on 4 vCPUs (Intel Xeon)"}, {"method": "rVV10", "program": "VASP 6.6.1", "values": {"formation energy": -0.465}, "volume_above_measured_percent": 8.4, "notes_on_the_results": {"notes": ["Its formation energy is from fcc Pd (space group Fm-3m, ferromagnetic in rVV10, unlike the real metal) and grey Sn (space group Fd-3m)."]}}, {"method": "vdW-DF-cx", "program": "VASP 6.6.1", "values": {"formation energy": -0.534}, "volume_above_measured_percent": 1.2}, {"method": "vdW-DF2", "program": "VASP 6.6.1", "values": {"formation energy": -0.349}, "volume_above_measured_percent": 17.6, "notes_on_the_results": {"notes": ["Its formation energy is from fcc Pd (space group Fm-3m, ferromagnetic in vdW-DF2, unlike the real metal) and grey Sn (space group Fd-3m)."]}}, {"method": "vdW-DF3-opt2", "program": "VASP 6.6.1", "values": {"formation energy": -0.513}, "volume_above_measured_percent": 2.9, "notes_on_the_results": {"notes": ["Its formation energy is from fcc Pd (space group Fm-3m, ferromagnetic in vdW-DF3-opt2, unlike the real metal) and white Sn (space group I4_1/amd; vdW-DF3-opt2 puts this form 13 meV per atom lower than grey Sn)."]}}, {"method": "BEEF-vdW, with its ensemble's spread", "program": "VASP 6.6.1", "relaxed_again_from": "r²SCAN", "uncertainty_of_the_calculation": {"formation energy": 0.1}, "values": {"formation energy": -0.495}}], "meta-GGAs": [{"method": "LAK", "program": "VASP 6.6.1", "notes": ["Its formation energy is from fcc Pd (space group Fm-3m, ferromagnetic in LAK, unlike the real metal) and grey Sn (space group Fd-3m)."], "values": {"formation energy": -0.385}, "volume_above_measured_percent": 10.8}, {"method": "MS2", "program": "VASP 6.6.1", "values": {"formation energy": -0.559}, "volume_above_measured_percent": 0.6, "notes_on_the_results": {"notes": ["Its formation energy is from fcc Pd (space group Fm-3m, ferromagnetic in MS2, unlike the real metal) and white Sn (space group I4_1/amd; MS2 puts this form 43 meV per atom lower than grey Sn)."]}}, {"method": "OFR2", "program": "VASP 6.6.1", "notes": ["In our tests this functional took one or more elements, which it isn't run on, to energies that seem too low by over 0.1 eV per atom. A compound could do the same."], "values": {"formation energy": -0.505}, "volume_above_measured_percent": 0.9, "notes_on_the_results": {"notes": ["Its formation energy is from fcc Pd (space group Fm-3m, ferromagnetic in OFR2, unlike the real metal) and grey Sn (space group Fd-3m)."]}}, {"method": "r²SCAN", "program": "our DFT code", "values": {"formation energy": -0.5, "cohesive energy": 4.39}, "volume_above_measured_percent": 2.6, "vCPU_hours": 0.086, "longest_run": "Our DFT code, r²SCAN single point with band energies (4 atoms, 686 k-points, bands at 386 k-points): 10 s on 4 vCPUs (AMD EPYC)"}, {"method": "r²SCAN", "program": "VASP 6.6.1", "values": {"formation energy": -0.497, "cohesive energy": 4.37}, "volume_above_measured_percent": 2.9}, {"method": "r²SCAN", "program": "ABINIT 10.8.3", "values": {"formation energy": -0.495}, "volume_above_measured_percent": 3.4}, {"method": "r²SCAN+D3", "program": "our DFT code", "values": {"formation energy": -0.528}, "volume_above_measured_percent": 0.8, "vCPU_hours": 0.076, "longest_run": "Our DFT code, r²SCAN+D3 single point with band energies (4 atoms, 686 k-points, bands at 386 k-points): 13 s on 4 vCPUs (Intel Xeon)", "notes_on_the_results": {"notes": ["Its formation energy is from fcc Pd (space group Fm-3m, ferromagnetic in r²SCAN+D3, unlike the real metal; the moments lower it by about 10 meV per atom) and grey Sn (space group Fd-3m)."]}}, {"method": "r²SCAN+D4", "program": "our DFT code", "values": {"formation energy": -0.524}, "volume_above_measured_percent": 1.7, "vCPU_hours": 0.067, "longest_run": "Our DFT code, r²SCAN+D4 single point with band energies (4 atoms, 686 k-points, bands at 386 k-points): 14 s on 4 vCPUs (AMD EPYC)", "notes_on_the_results": {"notes": ["Its formation energy is from fcc Pd (space group Fm-3m, ferromagnetic in r²SCAN+D4, unlike the real metal; the moments lower it by about 10 meV per atom) and grey Sn (space group Fd-3m)."]}}, {"method": "r²SCAN+rVV10", "program": "our DFT code", "values": {"formation energy": -0.527, "cohesive energy": 4.73}, "volume_above_measured_percent": 1.3, "vCPU_hours": 0.089, "longest_run": "Our DFT code, r²SCAN+rVV10 single point with band energies (4 atoms, 686 k-points, bands at 386 k-points): 13 s on 4 vCPUs (Intel Xeon)", "notes_on_the_results": {"notes": ["Its formation energy is from fcc Pd (space group Fm-3m, ferromagnetic in r²SCAN+rVV10, unlike the real metal; the moments lower it by about 10 meV per atom) and grey Sn (space group Fd-3m)."]}}, {"method": "SCAN", "program": "VASP 6.6.1", "notes": ["Its formation energy is from fcc Pd (space group Fm-3m, ferromagnetic in SCAN, unlike the real metal) and grey Sn (space group Fd-3m)."], "values": {"formation energy": -0.485}, "volume_above_measured_percent": 1.6}, {"method": "r²SCAN+rVV10, corrected for spin–orbit coupling", "program": "our DFT code", "structure_from": "r²SCAN+rVV10", "spin_orbit_shift_from": {"formation energy": "r²SCAN+rVV10+SOC in our DFT code", "cohesive energy": "r²SCAN+rVV10+SOC in our DFT code"}, "values": {"formation energy": -0.522}, "vCPU_hours": 0.067, "longest_run": "Our DFT code, r²SCAN+rVV10+SOC single point with density of states (4 atoms, 2,000 k-points): 8 s on 16 vCPUs (Intel Xeon)", "notes_on_the_results": {"notes": ["Its formation energy is from fcc Pd (space group Fm-3m, ferromagnetic in r²SCAN+rVV10, unlike the real metal; the moments lower it by about 10 meV per atom) and grey Sn (space group Fd-3m)."]}}, {"method": "r²SCAN, corrected for spin–orbit coupling", "program": "our DFT code", "structure_from": "r²SCAN", "spin_orbit_shift_from": {"formation energy": "r²SCAN+SOC in our DFT code", "cohesive energy": "r²SCAN+SOC in our DFT code"}, "values": {"formation energy": -0.495}, "vCPU_hours": 0.023, "longest_run": "Our DFT code, r²SCAN+SOC single point with density of states (4 atoms, 2,000 k-points): 21 s on 4 vCPUs (Intel Xeon 6975P-C)"}], "hybrid functionals": [{"method": "B3LYP", "program": "our DFT code", "values": {"formation energy": -0.517}, "volume_above_measured_percent": 8.5, "vCPU_hours": 1.9, "longest_run": "Our DFT code, B3LYP relaxation (4 atoms, 500 k-points, 5 steps): 2.8 min on 16 vCPUs (Intel Xeon)", "notes_on_the_results": {"notes": ["Its formation energy is from fcc Pd (space group Fm-3m, ferromagnetic in the lowest state that our search found in B3LYP, unlike the real metal) and grey Sn (space group Fd-3m)."]}}, {"method": "HSE06", "program": "our DFT code", "notes": ["Its formation energy is from fcc Pd (space group Fm-3m, ferromagnetic in the lowest state that our search found in HSE06, unlike the real metal; the moments lower it by about 50 meV per atom) and grey Sn (space group Fd-3m)."], "values": {"formation energy": -0.645}, "volume_above_measured_percent": 2.3, "vCPU_hours": 1.2, "longest_run": "Our DFT code, HSE06 relaxation (4 atoms, 500 k-points, 4 steps): 87 s on 16 vCPUs (AMD EPYC)"}, {"method": "HSE06", "program": "VASP 6.6.1", "notes": ["Its formation energy is from fcc Pd (space group Fm-3m, ferromagnetic in the lowest state that our search found in HSE06, unlike the real metal; the moments lower it by about 50 meV per atom) and grey Sn (space group Fd-3m)."], "values": {"formation energy": -0.631}, "volume_above_measured_percent": 2.4}, {"method": "HSE06+D3", "program": "our DFT code", "values": {"formation energy": -0.733}, "volume_above_measured_percent": -2.8, "vCPU_hours": 1.1, "longest_run": "Our DFT code, HSE06+D3 relaxation (4 atoms, 500 k-points, 5 steps): 1.7 min on 16 vCPUs (Intel Xeon)", "notes_on_the_results": {"notes": ["Its formation energy is from fcc Pd (space group Fm-3m, ferromagnetic in the lowest state that our search found in HSE06+D3, unlike the real metal; the moments lower it by about 50 meV per atom) and grey Sn (space group Fd-3m)."]}}, {"method": "HSEsol", "program": "our DFT code", "values": {"formation energy": -0.675}, "volume_above_measured_percent": -0.9, "vCPU_hours": 1.5, "longest_run": "Our DFT code, HSEsol relaxation (4 atoms, 500 k-points, 5 steps): 3.6 min on 16 vCPUs (AMD EPYC)", "notes_on_the_results": {"notes": ["Its formation energy is from fcc Pd (space group Fm-3m, ferromagnetic in the lowest state that our search found in HSEsol, unlike the real metal) and grey Sn (space group Fd-3m)."]}}, {"method": "PBE0", "program": "our DFT code", "values": {"formation energy": -0.67}, "volume_above_measured_percent": 2.3, "vCPU_hours": 1.4, "longest_run": "Our DFT code, PBE0 single point (4 atoms, 500 k-points, spin-polarised): 1.9 min on 16 vCPUs (Intel Xeon)", "notes_on_the_results": {"notes": ["Its formation energy is from fcc Pd (space group Fm-3m, ferromagnetic in the lowest state that our search found in PBE0, unlike the real metal) and grey Sn (space group Fd-3m)."]}}, {"method": "r²SCAN0", "program": "our DFT code", "values": {"formation energy": -0.646}, "volume_above_measured_percent": 0.8, "vCPU_hours": 1.4, "longest_run": "Our DFT code, r²SCAN0 relaxation (4 atoms, 500 k-points, 5 steps): 2.9 min on 16 vCPUs (Intel Xeon)", "notes_on_the_results": {"notes": ["Its formation energy is from fcc Pd (space group Fm-3m, ferromagnetic in the lowest state that our search found in r²SCAN0, unlike the real metal) and grey Sn (space group Fd-3m)."]}}, {"method": "r²SCANh", "program": "our DFT code", "values": {"formation energy": -0.561}, "volume_above_measured_percent": 1.9, "vCPU_hours": 1.1, "longest_run": "Our DFT code, r²SCANh relaxation (4 atoms, 500 k-points, 4 steps): 76 s on 16 vCPUs (Intel Xeon)", "notes_on_the_results": {"notes": ["Its formation energy is from fcc Pd (space group Fm-3m, ferromagnetic in the lowest state that our search found in r²SCANh, unlike the real metal) and grey Sn (space group Fd-3m)."]}}, {"method": "HSE06, corrected for spin–orbit coupling", "program": "our DFT code", "structure_from": "HSE06", "spin_orbit_shift_from": {"formation energy": "r²SCAN+SOC in our DFT code"}, "notes": ["Its formation energy is from fcc Pd (space group Fm-3m, ferromagnetic in the lowest state that our search found in HSE06, unlike the real metal; the moments lower it by about 50 meV per atom) and grey Sn (space group Fd-3m)."], "values": {"formation energy": -0.64}, "vCPU_hours": 0.04, "longest_run": "Our DFT code, r²SCAN+SOC single point with density of states (4 atoms, 2,000 k-points): 9 s on 16 vCPUs (Intel Xeon)"}], "the RPA": [{"method": "RPA", "program": "VASP 6.6.1", "structure_from": "r²SCAN", "qualified_as": {"formation energy": "from white Sn"}, "uncertainty_of_the_calculation": {"formation energy": 0.03, "cohesive energy": 0.09}, "notes": ["The RPA's orbitals, r²SCAN's and not PBEsol's, were chosen here partly because they matched measured energies and volumes slightly better, in tests that may have included this crystal."], "values": {"formation energy": -0.58, "cohesive energy": 4.08}}]}, "without_a_value": [{"methods": ["revTPSS in VASP"], "why": "Our set-up doesn't run it."}, {"methods": ["r²SCAN-L in VASP"], "why": "Our set-up doesn't run it."}, {"methods": ["AFQMC on cohesion, on r²SCAN in our DFT code"], "why": "Our set-up doesn't run it: This set-up of AFQMC has no energy for a free atom of Pd."}, {"methods": ["diffusion Monte Carlo on cohesion, on r²SCAN in our DFT code"], "why": "Our set-up doesn't run it: As it's set up here, diffusion Monte Carlo takes only an insulator without moments, and this crystal isn't one."}], "notes_on_the_results": {"notes_on_several_methods": [{"methods": ["r²SCAN", "r²SCAN, corrected for spin–orbit coupling"], "note": "Its formation energy is from fcc Pd (space group Fm-3m, ferromagnetic in r²SCAN, unlike the real metal; the moments lower it by about 10 meV per atom) and grey Sn (space group Fd-3m)."}]}}